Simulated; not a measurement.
{"subject": "A step of wet etching: the Si–H bond of SiH₂(NH₂)–H, attacked in water by water, with 3 further water molecules", "context": "The cluster is a free molecule that stands for one site of hydrogen-rich nitride or polysilazane, with no lattice to hold it. The etchant is met in rinses and every aqueous bath. Clusters and etchants are crossed systematically, so this needn't be a workable etch, and one step's rate isn't a film's etch rate.", "cluster_smiles": "N[SiH2:1][H:2]", "etchant_smiles": "[OH2:3]", "numbered_atoms": "1 is the centre, 2 leaves it, and 3 or an atom like it attacks. Protons on N, O, S and halogens are free to move, so the names are of the starting forms.", "total_charge": 0, "method": {"search": "A learned potential (OrbMol-v2), with a correction for the solvent that we fitted to DFT, searched at random for the complexes, intermediates and saddles, with protons passing directly or by way of the other molecules. It kept only paths on which the named etchant breaks the named bond, though a water may bind the centre too, and which leave the cluster's other bonds whole. So an attack by another of the molecules, on another bond or on a capping group may be faster. Most of that search ran on a quicker network that we taught to copy the potential, which then refined the lowest. All structures are closed shells, so no path by way of radicals, or of the solid's own electrons and holes, was searched.", "structures_and_vibrations": "B3LYP-D4 in PySCF, in a C-PCM continuum of water with SMD's radii (but at least 2 Å for metals), then converged the lowest candidates, followed each saddle downhill to both its ends by relaxations in short steps, and gave the vibrations, by differences of its forces. Its basis is def2-SVP on H to F, and def2-TZVP on heavier atoms without the main groups' f functions, with diffuse functions on N, chalcogens and halogens. Every structure, vibration and energy here is from DFT or beyond. ", "energies": "Final energies are single points by PySCF, in the def2-TZVPD basis with density fitting, in SMD's continuum of water at 25 °C, with SMD18's radii for Br and I and at least 2 Å for each metal. Elements past Kr have def2's scalar-relativistic core potentials, and there is no other relativity, no spin–orbit coupling and no counterpoise correction. The second continuum is C-PCM, with 1.2 times the van der Waals radii (1.32 Å for H, and at least 2.4 Å for metals) and no surface tensions. The values in a vacuum are on the same structures. There most ions with two or more negative charges don't bind their last electrons, which only the basis holds in. CCSD(T) is a composite estimate of its basis limit in a vacuum, with ωB97M-V's solvation energy added: Hartree–Fock in quadruple zeta, MP2's correlation extrapolated from triple and quadruple zeta (both by PySCF), and Psi4's DLPNO-CCSD(T) less its local MP2 in triple zeta, with its normal cut-offs, but for a tight one on pairs and looser ones on triples. The bases are jun-cc-pV(n+d)Z for H, B to F and Al to Cl, cc-pwCVnZ for the d block, and aug-cc-pwCVnZ less its highest diffuse shell for the heavier p block, with core potentials from Cu on. The d block's outer cores and the heavier p block's d shells are correlated, and other cores are frozen. On 14 small reactions of ours, the local approximation was 0.014 eV (0.6% of their mean size) from canonical CCSD(T) on average, and at most 0.04 eV (3%), and bound every complex a little too weakly.", "charges_and_bond_orders": "Charges, Wiberg's bond orders (both in intrinsic atomic orbitals) and frontier levels are ωB97M-V's in SMD. Atoms are numbered by their lines in that point's own structure, and angles are in degrees.", "free_energies": "A free energy adds to each method's energy the zero-point and thermal terms of a rigid rotor and harmonic oscillator, with Grimme's free-rotor entropy for soft modes, at 1 mol/L. Each state is the lowest arrangement that was found for it, with no symmetry number or entropy of conformers, so values are for one bond. Changes of conformer and of hydrogen bonds, the moves of protons away from an intermediate's centre or within the reactants' and products' complexes, and a metal's uptake of water are all taken to be fast.", "barriers_and_rates": "The barrier is the largest rise in free energy along the path, from the separate reactants, their complex, or any intermediate that is reached before that rise's top. B3LYP-D4, with estimated thermal terms, judges which minima off the path are so reached. But where such a minimum seemed deep enough to raise the barrier, and its way in lay within about 30 kJ/mol of that top, ωB97M-V at 25 °C settles it for all methods. Every method's barrier is along the path that is lowest by ωB97M-V, which needn't be its own lowest. Rates are Eyring's, with no tunnelling or recrossing. The continuum is that of pure water at 25 °C at every temperature, which is a rough stand-in for a hot or concentrated bath, and its own entropy is counted in the energy. Bringing molecules together costs a gas's entropy here, so a barrier from the separate reactants probably grows too fast with temperature, by roughly 15 kJ/mol in 100 K, and these rates give no reliable activation energy."}, "known_errors": "These calculations missed their check against measurements, in every method. On 31 measured rates of molecules in water, ωB97M-V's barriers are 13 kJ/mol (17%) off on average, which is over a hundredfold in rate. It orders 49 of 53 clearly different pairs of molecules' rates rightly, but its differences are about as far off as the measured ones are large. Against 19 etch rates of Si, Ge and their compounds, each taken as one site's barrier, it's 27 kJ/mol (30%) off, and orders only 16 of 21 clear pairs rightly, so it doesn't predict selectivities. Its 22 activation energies are 30 kJ/mol (51%) too low on average. No molecule tested an oxidation, fluoride's attack on Si, or any bond of Si or Ge but Si–O, and nothing tested HfO₂, ZrO₂, a low-k film or any III–V compound but AlN. For Si–Si and Si–H bonds, ωB97M-V's barriers are 4 kJ/mol (5%) off on average against five etch rates of silicon, in baths with no oxidant. In our own tests, three new searches in place of the one, with an earlier and less thorough way of following them up, moved 102 barriers by 4 kJ/mol (6%) on average, 13 of them by over 10, and by at most 26. Converging and vibrating the structures again in a triple-zeta basis on every atom moved 21 smaller cases' barriers by 1.2 kJ/mol (1.4%) on average, and by at most 4. The forces leave out the grid's response. Adding it, on a finer grid, moved 34 structures' free energies by 0.3 kJ/mol on average (0.4% of a typical barrier), and by at most 3.", "separate_reactants": {"about": "The zero of every level is the cluster alone at 1 mol/L, and the etchant together with its waters at 13.8 mol/L, which is pure water's 55.3 shared among such clusters, each in the continuum.", "cluster": {"centre": "Si2", "centre's_charge": 0.96, "centre's_neighbours": [{"atoms": "Si2–H5", "group": "H, which leaves", "length_ang": 1.484, "bond_order": 0.93, "charge": -0.17}, {"atoms": "Si2–N1", "group": "NH₂", "length_ang": 1.726, "bond_order": 0.86, "charge": -1.05, "hydrogen_bonds_accepted": 0, "angle_from_the_leaving_atom": 108}, {"atoms": "Si2–H6", "group": "H", "length_ang": 1.485, "bond_order": 0.93, "charge": -0.17, "angle_from_the_leaving_atom": 110}, {"atoms": "Si2–H7", "group": "H", "length_ang": 1.493, "bond_order": 0.88, "charge": -0.2, "angle_from_the_leaving_atom": 107}], "highest_filled_eV": -9.718, "lowest_empty_eV": 1.285}, "etchant_with_its_waters": {"molecules": "4 H₂O", "highest_filled_eV": -11.552}}, "mechanism": "associative: the centre takes a new group, and the bond breaks afterwards", "lowest_path_found": [{"point": "the reactants' complex", "molecules": "SiH₅N + 4 H₂O", "free_energy_at_25_C_kJ_per_mol": {"ωB97M-V": 15.6, "PBE0-D3(BJ)": 10.8, "r²SCAN-D4": 11.5, "LC-ωPBE-D3(BJ)": 14.5, "CCSD(T)": 16.9, "ωB97M-V in C-PCM": 19.0}, "energy_without_thermal_terms_by_ωB97M-V_kJ_per_mol": -23.0, "centre": "Si2", "centre's_charge": 0.95, "centre's_neighbours": [{"atoms": "Si2–H3", "group": "H, which leaves", "length_ang": 1.482, "bond_order": 0.94, "charge": -0.17}, {"atoms": "Si2–N1", "group": "NH₂", "length_ang": 1.743, "bond_order": 0.82, "charge": -1.01, "hydrogen_bonds_accepted": 1, "angle_from_the_leaving_atom": 108}, {"atoms": "Si2–H10", "group": "H", "length_ang": 1.489, "bond_order": 0.91, "charge": -0.18, "angle_from_the_leaving_atom": 108}, {"atoms": "Si2–H11", "group": "H", "length_ang": 1.482, "bond_order": 0.94, "charge": -0.17, "angle_from_the_leaving_atom": 110}]}, {"point": "saddle 1", "what": "Between the two ends of its descents, Si2–O4 forms, H9 moves from O6 to N1, H12 moves from O5 to O6, H14 moves from O7 to O5 and H16 moves from O4 to O7.", "unstable_mode_per_cm": "860i", "that_mode_mostly_changes": ["O6–H12", "O5–H12"], "free_energy_at_25_C_kJ_per_mol": {"ωB97M-V": 69.5, "PBE0-D3(BJ)": 59.4, "r²SCAN-D4": 53.6, "LC-ωPBE-D3(BJ)": 63.0, "CCSD(T)": 79.2, "ωB97M-V in C-PCM": 73.8}, "energy_without_thermal_terms_by_ωB97M-V_kJ_per_mol": 29.6, "centre": "Si2", "centre's_charge": 0.94, "centre's_neighbours": [{"atoms": "Si2–H3", "group": "H, which leaves", "length_ang": 1.472, "bond_order": 0.92, "charge": -0.17}, {"atoms": "Si2–N1", "group": "NH₃", "length_ang": 1.919, "bond_order": 0.52, "charge": -0.79, "hydrogen_bonds_accepted": 0, "angle_from_the_leaving_atom": 93}, {"atoms": "Si2–O4", "group": "OH₂", "length_ang": 2.087, "bond_order": 0.3, "charge": -0.72, "hydrogen_bonds_accepted": 0, "angle_from_the_leaving_atom": 83}, {"atoms": "Si2–H10", "group": "H", "length_ang": 1.474, "bond_order": 0.92, "charge": -0.17, "angle_from_the_leaving_atom": 121}, {"atoms": "Si2–H11", "group": "H", "length_ang": 1.474, "bond_order": 0.93, "charge": -0.16, "angle_from_the_leaving_atom": 119}], "other_changing_bonds": [{"atoms": "O5–H12", "length_ang": 1.185, "bond_order": 0.46}, {"atoms": "O6–H12", "length_ang": 1.249, "bond_order": 0.41}]}, {"point": "intermediate 1", "what": "an adduct", "molecules": "SiH₇NO + 3 H₂O", "free_energy_at_25_C_kJ_per_mol": {"ωB97M-V": -12.1, "PBE0-D3(BJ)": -13.4, "r²SCAN-D4": -15.6, "LC-ωPBE-D3(BJ)": -13.1, "CCSD(T)": -11.1, "ωB97M-V in C-PCM": -11.0}, "energy_without_thermal_terms_by_ωB97M-V_kJ_per_mol": -61.3, "centre": "Si2", "centre's_charge": 0.98, "centre's_neighbours": [{"atoms": "Si2–H3", "group": "H, which leaves", "length_ang": 1.481, "bond_order": 0.91, "charge": -0.2}, {"atoms": "Si2–N1", "group": "NH₃", "length_ang": 2.134, "bond_order": 0.37, "charge": -0.77, "hydrogen_bonds_accepted": 0, "angle_from_the_leaving_atom": 84}, {"atoms": "Si2–O4", "group": "OH", "length_ang": 1.775, "bond_order": 0.54, "charge": -0.87, "hydrogen_bonds_accepted": 2, "angle_from_the_leaving_atom": 92}, {"atoms": "Si2–H10", "group": "H", "length_ang": 1.485, "bond_order": 0.9, "charge": -0.2, "angle_from_the_leaving_atom": 120}, {"atoms": "Si2–H11", "group": "H", "length_ang": 1.485, "bond_order": 0.9, "charge": -0.2, "angle_from_the_leaving_atom": 120}]}, {"point": "saddle 2", "what": "Between the two ends of its descents, Si2–H3 breaks, H12 moves from O4 to O5 and H15 moves from O5 to H3.", "unstable_mode_per_cm": "762i", "that_mode_mostly_changes": ["O5–H15", "Si2–H3", "H3–H15"], "free_energy_at_25_C_kJ_per_mol": {"ωB97M-V": 90.6, "PBE0-D3(BJ)": 77.2, "r²SCAN-D4": 62.9, "LC-ωPBE-D3(BJ)": 86.7, "CCSD(T)": 98.4, "ωB97M-V in C-PCM": 93.1}, "energy_without_thermal_terms_by_ωB97M-V_kJ_per_mol": 44.9, "centre": "Si2", "centre's_charge": 1.23, "centre's_neighbours": [{"atoms": "Si2–H3", "group": "H₂, which leaves", "length_ang": 1.964, "bond_order": 0.25, "charge": -0.22}, {"atoms": "Si2–N1", "group": "NH₃", "length_ang": 1.916, "bond_order": 0.5, "charge": -0.77, "hydrogen_bonds_accepted": 0, "angle_from_the_leaving_atom": 177}, {"atoms": "Si2–O4", "group": "OH", "length_ang": 1.642, "bond_order": 0.79, "charge": -0.92, "hydrogen_bonds_accepted": 1, "angle_from_the_leaving_atom": 89}, {"atoms": "Si2–H10", "group": "H", "length_ang": 1.474, "bond_order": 0.87, "charge": -0.19, "angle_from_the_leaving_atom": 83}, {"atoms": "Si2–H11", "group": "H", "length_ang": 1.474, "bond_order": 0.88, "charge": -0.18, "angle_from_the_leaving_atom": 82}], "other_changing_bonds": [{"atoms": "H3–H15", "length_ang": 0.923, "bond_order": 0.56}, {"atoms": "O4–H12", "length_ang": 1.023, "bond_order": 0.65}, {"atoms": "O5–H12", "length_ang": 1.555, "bond_order": 0.18}, {"atoms": "O5–H15", "length_ang": 1.385, "bond_order": 0.29}]}, {"point": "the products' complex", "molecules": "SiH₇NO₂ + H₂ + 2 H₂O", "free_energy_at_25_C_kJ_per_mol": {"ωB97M-V": -92.3, "PBE0-D3(BJ)": -84.0, "r²SCAN-D4": -99.0, "LC-ωPBE-D3(BJ)": -89.5, "CCSD(T)": -90.0, "ωB97M-V in C-PCM": -94.4}, "energy_without_thermal_terms_by_ωB97M-V_kJ_per_mol": -119.4, "centre": "Si2", "centre's_charge": 1.33, "centre's_neighbours": [{"atoms": "Si2–H3", "group": "H₂, which leaves", "length_ang": 3.604, "bond_order": 0, "charge": -0.0}, {"atoms": "Si2–N1", "group": "NH₃", "length_ang": 2.092, "bond_order": 0.36, "charge": -0.77, "hydrogen_bonds_accepted": 0}, {"atoms": "Si2–O4", "group": "OH", "length_ang": 1.674, "bond_order": 0.72, "charge": -0.95, "hydrogen_bonds_accepted": 0}, {"atoms": "Si2–O6", "group": "OH", "length_ang": 1.756, "bond_order": 0.59, "charge": -0.9, "hydrogen_bonds_accepted": 1}, {"atoms": "Si2–H10", "group": "H", "length_ang": 1.484, "bond_order": 0.84, "charge": -0.24}, {"atoms": "Si2–H11", "group": "H", "length_ang": 1.488, "bond_order": 0.84, "charge": -0.24}], "imaginary_modes_counted_as_real_per_cm": ["30i"]}], "net_reaction": {"about": "That bond's reaction with the neutral reagent, between separate molecules in the continuum with no explicit water, each at 1 mol/L but for water, which is pure. Against eight measured equilibria, ωB97M-V's net reactions are 28 kJ/mol (109%) too favourable for the four in which HF replaces a borate's OH, and 6 (47%) off on average for the rest.", "smiles": "N[SiH3] + O >> N[SiH2]O + [H][H]", "free_energy_at_25_C_kJ_per_mol": {"ωB97M-V": -82.0, "PBE0-D3(BJ)": -74.5, "r²SCAN-D4": -86.4, "LC-ωPBE-D3(BJ)": -77.6, "CCSD(T)": -80.6, "ωB97M-V in C-PCM": -88.9}, "energy_without_thermal_terms_by_ωB97M-V_kJ_per_mol": -68.1}, "other_saddles_or_held_points": {"about": "These are the structures' own B3LYP-D4 energies, with no thermal terms, above the reactants' complex. None is on the paths above.", "list": [{"between": ["the products' complex", "an intermediate with the bond broken and a new group on the centre"], "is_a_saddle": true, "energy_kJ_per_mol": 69.4, "changing_bonds_ang": ["N–H 1.18", "H–H 1.22"]}, {"between": ["the reactants' complex", "an adduct"], "is_a_saddle": true, "energy_kJ_per_mol": 88.8, "changing_bonds_ang": ["Si–O 1.82", "O–H 1.21", "O–H 1.22"]}, {"between": ["intermediate 1", "an intermediate with the bond broken and a new group on the centre"], "is_a_saddle": false, "energy_kJ_per_mol": 91.2, "changing_bonds_ang": ["Si–H 3.02"]}, {"between": ["the products' complex", "an adduct"], "is_a_saddle": true, "energy_kJ_per_mol": 98.1, "changing_bonds_ang": ["Si–H 1.72", "H–H 1.09", "O–H 1.15"]}]}, "starts_in_the_search": 10128, "series": ["Si–H, with H or NH₂ on the centre, in which what changes is the number of NH₂ groups on the centre", "SiH₂(NH₂)–H with each etchant"], "structures_ang": {"the separate cluster": ["N -0.446 -0.321 -0.923", "Si 0.387 0.194 0.498", "H -0.854 -1.256 -0.936", "H -1.079 0.334 -1.383", "H 1.390 -0.844 0.846", "H 1.064 1.480 0.193", "H -0.462 0.414 1.705"], "the reactants' complex": ["N 1.610 1.734 0.170", "Si 0.137 2.091 -0.691", "H 0.009 1.102 -1.787", "O 0.566 -2.080 -1.205", "O -2.057 -1.471 -0.667", "O 1.286 -0.912 1.161", "O -1.411 -0.845 1.935", "H 1.802 2.313 0.991", "H 2.461 1.701 -0.397", "H 0.081 3.456 -1.282", "H -0.988 1.953 0.264", "H 0.915 -1.524 -1.918", "H 0.914 -1.672 -0.368", "H -2.592 -2.274 -0.759", "H -1.677 0.073 2.093", "H -1.145 -1.733 -0.950", "H 1.450 0.017 0.854", "H -1.735 -1.050 1.023", "H 0.374 -0.882 1.534"], "saddle 1": ["N -1.300 1.393 -1.355", "Si -0.443 -0.324 -1.352", "H -1.227 -0.800 -0.200", "O 0.480 -2.185 -1.159", "O 0.916 0.460 2.031", "O -0.657 2.119 1.195", "O 1.418 -1.994 1.270", "H -2.317 1.350 -1.482", "H -1.104 1.816 -0.396", "H 0.898 0.262 -1.174", "H -0.840 -0.741 -2.709", "H 0.154 1.278 1.636", "H 1.204 -2.368 -1.781", "H 1.199 -1.053 1.587", "H 0.954 0.555 2.993", "H 0.887 -2.207 -0.230", "H -0.248 2.989 1.306", "H -0.937 2.036 -2.067", "H 0.961 -2.587 1.886"], "intermediate 1": ["N 0.747 -0.990 -3.263", "Si 0.190 0.183 -1.569", "H 0.326 -1.088 -0.823", "O -0.270 1.075 -0.105", "O -2.349 -0.009 1.410", "O 1.242 0.631 2.109", "O -0.698 -0.523 3.670", "H 0.786 -0.434 -4.122", "H 1.670 -1.420 -3.147", "H -1.043 0.456 -2.350", "H 1.400 0.976 -1.904", "H 1.560 1.482 2.445", "H -0.438 2.022 -0.233", "H -1.648 0.384 0.841", "H -1.871 -0.247 2.233", "H 0.062 -0.133 3.170", "H 0.719 0.851 1.293", "H 0.086 -1.754 -3.434", "H -0.471 -1.459 3.781"], "saddle 2": ["N 2.155 -0.996 1.684", "Si 1.633 -0.019 0.121", "H 1.181 1.039 -1.471", "O 0.227 -0.849 -0.053", "O -0.943 0.325 -1.989", "O -3.173 0.921 -0.681", "O -2.037 -0.246 1.609", "H 2.242 -2.004 1.505", "H 3.062 -0.683 2.054", "H 1.634 1.306 0.767", "H 2.809 -0.380 -0.691", "H -0.339 -0.540 -0.847", "H -2.363 0.735 -1.243", "H -0.934 -0.082 -2.869", "H 0.333 0.808 -1.752", "H -3.247 1.886 -0.653", "H -2.512 0.205 0.874", "H 1.476 -0.895 2.450", "H -1.204 -0.531 1.183"], "the products' complex": ["N -0.912 0.533 -2.735", "Si -1.117 0.334 -0.662", "H 1.670 -1.908 -0.218", "O 0.413 1.011 -0.611", "O 0.466 -1.239 2.539", "O -1.363 0.069 1.056", "O 1.903 0.983 1.751", "H -0.124 -0.009 -3.103", "H -0.763 1.506 -3.018", "H -1.256 -1.114 -0.957", "H -2.268 1.261 -0.836", "H 0.856 1.038 0.267", "H 1.709 1.696 2.379", "H 0.787 -2.007 2.043", "H -1.510 0.876 1.574", "H -0.258 -0.851 1.977", "H 1.488 0.177 2.145", "H -1.752 0.206 -3.222", "H 2.031 -2.561 -0.368"]}, "run_times": ["search by a learned potential (OrbMol-v2) plus a model of solvation, 2 runs (12 to 19 atoms): 287 to 1,223 s each on 16 vCPUs (AMD EPYC, Intel Xeon).", "convergence of saddles, with the descents to their ends, by B3LYP-D4 in C-PCM water, in PySCF, 6 runs (19 atoms): 204 to 856 s each on 4 vCPUs (AMD EPYC, Intel Xeon).", "relaxation of the lowest candidates by B3LYP-D4 in C-PCM water, in PySCF, 8 runs (2 to 19 atoms): 12 to 387 s each on 4 vCPUs (AMD EPYC).", "vibrations by B3LYP-D4 in C-PCM water, in PySCF, 5 runs (19 atoms): 154 to 303 s each on 16 vCPUs (AMD EPYC, Intel Xeon).", "def2-TZVPD single points in PySCF, in four functionals in SMD water, and in ωB97M-V also in C-PCM and a vacuum, 13 runs (2 to 19 atoms): 5 to 255 s each on 4 vCPUs (AMD EPYC, Intel Xeon).", "search by a learned potential (OrbMol-v2) plus a model of solvation, 4 runs (2 to 8 atoms): 10 to 176 s each on 4 vCPUs (AMD EPYC).", "vibrations by B3LYP-D4 in C-PCM water, in PySCF, 5 runs (2 to 12 atoms): 4 to 235 s each on 4 vCPUs (AMD EPYC, Intel Xeon)."]}